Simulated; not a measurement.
{"film": "amorphous In–Zn oxide (In:Zn = 1:1)", "defect": "one added H", "method": "Plane-wave PAW DFT in VASP 6.6.1, with the potentials In_d, Ga_d_GW, Zn, O and H, at 450 eV, in a periodic amorphous cell of about 72 metal atoms, made self-consistent at the one k-point (¼, ¼, ¼). Each run begins with a rough one in PBEsol, which in a charged cell gives a BRMIX warning, as it starts from neutral atoms. Every run is a single point at a structure that r²SCAN relaxed in our DFT code, in a cell that a learned potential had quenched. A defect's structure is a minimum from a search about one site. It needn't be the lowest there, nor its charge the stable one. The cell has one defect for about 100 O, and a uniform background cancels any charge. Its O are matched to the perfect film's by the least movement, which also names any vacant site, and a distance from the defect is from the nearest of that site and its H. r²SCAN and LAK are meta-GGAs, and HSE06 is a screened hybrid. A shift is a core electron's binding energy, as XPS sees it, less its element's mean in the perfect cell. An initial-state shift has no hole, and is that of the depth of r²SCAN's 1s level, for the metals too. A shift with the hole comes from the cost in total energy of taking an electron from one atom's O 1s, In 3d, Ga 2p or Zn 2p shell and out of the cell, while the valence electrons relax, without spin, and the atoms and the other core electrons are held. That cost less the 1s level's depth is set against its mean over eight O, or two atoms of that metal, drawn at random from the perfect cell, and the difference is added to the initial-state shift. A defect's cell is aligned with the perfect one on the levels of the half of the atoms that lie furthest from the defect. The atoms described are any hydroxyl's O, the nearest metal to any H on metal and, where electrons are trapped, the nearby metal or pair of metals whose spheres gain most s electrons in r²SCAN. Beside an H, those must also match the metals that hold the electrons in our DFT code. If that leaves no O or no metal, the most changed one is added, which is that within 4 Å whose 1s level the defect moves most, up or down. In, Ga and Zn count as bonded to O within 2.65, 2.35 and 2.5 Å, and to H within 2.45, 2.2 and 2.25, and H to O within 1.3.", "film's_making": "The film is modelled by 7 cubic, periodic and stoichiometric cells of 162 atoms, with no surface and no hydrogen of their own. A learned potential cooled each from a melt, at 10 K/ps from 1,900 to 700 K, at no pressure. 5 more of this film's cells were dropped for beginning to crystallise. r²SCAN relaxed the cells to zero pressure, though a cube keeps a shear stress of about 1 GPa, and aged them: it put a vacancy (neutral, and +2) or a proton at each O, or a hydride beside each metal atom, relaxed, undid that and relaxed again, and kept any form that was over 0.04 eV lower with no O–O or metal–metal bond. A wider search can still find lower ones. A sputtered or ALD film isn't made so, and its structure may differ.", "known_errors": "An initial-state shift can have the wrong sign beside a defect: in our first 450 or so defects, r²SCAN's hole added 0.4 to 1.0 eV at a hydroxyl, and took 0.3 to 1.0 eV from a metal with trapped electrons, 0.2 ± 0.1 from a hydride's metal and 0.1 ± 0.2 from an O beside a vacancy. Beside a charged defect that was alone, with no free carriers, the shifts would be roughly 0.2 eV higher for each positive charge and lower for each negative one, which can be 100% of them, and that isn't added. The few drawn atoms leave the zero of the shifts with a hole unsure by about 0.04 eV, or 8% of a shift of 0.5 eV. In five defects' cells, a cutoff of 600 eV or four k-points moved r²SCAN's shifts by at most 0.01 eV, or 2% of their mean size. Between gases, such shifts were within about 5% of those of PySCF with all electrons, though each metal had only two or three gases. No larger cell was tried, and no second code has repeated a film.", "lab_check": "Against hydroxyls' measured O 1s shifts in eight crystalline hydroxides and oxyhydroxides, r²SCAN's were 14% (0.16 eV) off on average, mostly too small, which passes our bar of 25%. LAK's and HSE06's were 12% off. In amorphous InGaZnO₄, ZnGa₂O₄ and ZnAl₂O₄, seven separations of O 1s from a metal's line, less the same in that metal's own oxide, were 92% (0.23 eV) off in r²SCAN, which misses that bar, though the sources themselves scatter by 0.1 to 0.3 eV. The shifts of metal–metal bonds in GaSe and InSe had the right sign and were 33% too small, but are too few for a test. No shift at a vacancy or a hydride was checked.", "series": "XPS shifts: added H atoms in amorphous In–Zn oxide (In:Zn = 1:1)", "cell": {"name": "cell 2, site 75", "atoms_with_no_defect": "In36 Zn36 O90", "side_Å": 12.77, "film's_density_g/cm³": 6.32}, "charge": "−1", "hydrogen_is": "a hydroxyl", "atoms_within_4_Å_of_the_defect_or_described_below,_by_their_numbers_in_this_cell,_xyz_in_Å": "H 162: 0.00 0.00 0.00; O 113: 0.01 0.79 0.57; In 17: -0.15 -1.69 -1.48; In 20: 1.13 0.03 2.42; Zn 61: 0.02 2.75 -0.35; In 18: -2.09 1.25 1.40; O 112: -0.30 1.97 -2.18; O 114: -2.07 -0.86 -2.04; Zn 64: 2.79 1.16 -0.30; O 83: 0.14 -1.87 2.44; O 75: 2.94 -0.03 1.21; Zn 54: -2.10 1.13 -2.15; Zn 46: 1.14 0.87 -2.96; O 90: -0.80 0.96 3.05; O 131: 1.26 -1.08 -2.86; O 161: -2.89 -0.75 1.43; In 2: 0.36 -3.23 0.78; O 92: 1.92 2.87 0.05; O 73: -3.10 1.55 -0.53; O 91: 2.32 -2.82 -0.30; O 119: -1.43 3.27 0.88; In 28: -3.11 -1.90 -0.49; O 87: 2.87 1.11 -2.20; Zn 55: 2.91 -1.66 -2.03; O 115: -2.00 -3.40 0.61", "about_this_form": ["In r²SCAN this form's highest filled level lies over the conduction edge or within 0.3 eV of it, so in a larger cell the band may take its electrons.", "Its H is bonded as at charge +1, and metals nearby trap the two further electrons. Except in Ga-rich films with no In, such forms nearly always lie over their site's form at +1 in HSE06, even with the Fermi level at the conduction edge.", "The film doesn't go back once this defect is undone, so its changes include a lasting rearrangement."], "atoms": [{"line": "O 1s of atom 113", "is": "a hydroxyl's O", "neighbours_(and_how_many_O_each_metal_has)": "Zn at 2.17 Å (5 O), In at 2.28 Å (6 O), In at 2.30 Å (6 O); H at 0.972 Å", "from_the_defect_Å": 0.97, "in_the_perfect_film": "In at 2.11 Å (5 O), In at 2.30 Å (6 O), In at 2.31 Å (6 O), Zn at 2.45 Å (5 O)", "moved_from_there_Å": 0.57, "initial-state_shift_in_r²SCAN_eV": 0.74, "of_which_the_change_from_the_perfect_film_eV": 0.91, "shift_with_the_hole_eV": {"r²SCAN": 1.24, "LAK": 1.36, "HSE06": 1.26}}, {"line": "In 3d of atom 17", "is": "a metal with a share of the trapped electrons", "neighbours": "O at 2.06, 2.15 and 2.17 Å; nearest metal In at 2.78 Å", "from_the_defect_Å": 2.25, "in_the_perfect_film": "O at 2.05, 2.11, 2.14, 2.15 and 2.57 Å; nearest metal In at 3.11 Å", "moved_from_there_Å": 0.56, "s_electrons_gained_in_r²SCAN": 0.23, "initial-state_shift_in_r²SCAN_eV": 0.44, "of_which_the_change_from_the_perfect_film_eV": 0.06, "shift_with_the_hole_eV": {"r²SCAN": -0.19, "LAK": -0.2, "HSE06": -0.23}}], "other_atoms_within_4_Å": {"columns": "the atom (and its neighbours), its distance from the defect in Å, its initial-state shift in r²SCAN, and the change in that from the perfect film, in eV", "rows": ["In 20 (6 O) 2.67 0.18 0.07", "Zn 61 (5 O) 2.77 -0.19 0.06", "In 18 (6 O) 2.81 0.03 0.14", "O 112 (InZn3) 2.95 0.36 0.13", "O 114 (In3Zn) 3.03 0.41 0.13", "Zn 64 (4 O) 3.04 0.01 0.21", "O 83 (In4) 3.07 -0.06 0.01", "O 75 (In3Zn) 3.18 0.08 0.14", "Zn 54 (4 O) 3.21 -0.01 0.09", "Zn 46 (4 O) 3.29 -0.28 0.13", "O 90 (In2Zn2) 3.30 -0.20 -0.05", "O 131 (In2Zn2) 3.30 0.17 0.02", "O 161 (In4) 3.31 0.48 -0.16", "In 2 (5 O) 3.34 0.33 0.24", "O 92 (InZn3) 3.46 0.05 0.29", "O 73 (InZn3) 3.51 0.11 0.04", "O 91 (In3Zn) 3.66 -0.04 -0.17", "O 119 (InZn3) 3.67 -0.08 -0.06", "In 28 (5 O) 3.67 0.42 -0.07", "O 87 (Zn4) 3.79 -0.24 0.04", "Zn 55 (4 O) 3.92 0.41 0.07", "O 115 (In4) 3.99 0.19 -0.22"]}, "initial-state_shifts_in_r²SCAN_of_the_cell's_89_O_other_than_a_hydroxyl's": {"mean_change_from_the_perfect_film_of_the_13_within_4_Å_eV": 0.01, "greatest_eV": {"here": 0.62, "at_the_same_sites_in_the_perfect_film": 0.64}, "number_over_+0.8_eV": {"here": 0, "at_the_same_sites_in_the_perfect_film": 0}}, "rough_addition_to_the_shifts_beside_the_defect_if_it_were_alone,_with_no_background_or_free_carriers,_as_a_point_charge_in_the_film's_calculated_static_permittivity_eV": -0.18, "mean_seconds_for_one_hole_on_16_vCPUs,_with_the_last_two_starting_from_r²SCAN's_orbitals": {"the start in PBEsol": 154, "r²SCAN": 323, "LAK": 346, "HSE06": 1426}, "run_times": ["r²SCAN ground state, with core levels and field gradients, in VASP, 2 runs (162 to 163 atoms): 503 to 1,083 s each on 16 vCPUs (AMD EPYC, Intel Xeon).", "single points with a core hole in r²SCAN, then LAK, then HSE06, in VASP, 2 runs (163 atoms): 2,017 to 2,482 s each on 16 vCPUs (AMD EPYC, Intel Xeon).", "LAK ground state, with core levels and field gradients, in VASP (163 atoms): 1,090 s on 16 vCPUs (AMD EPYC).", "HSE06 ground state, with core levels and field gradients, in VASP (163 atoms): 3,472 s on 16 vCPUs (AMD EPYC)."]}